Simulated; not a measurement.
{"series": "on Si(100)-(2×1), with one H on each dimer atom: MCl₄ swaps Cl for the hydrogen of Si–H", "what_changes": "the central atom M", "about": "These values are gathered from the members' own records, and the series may have further members that aren't given here. A pair of members is compared in the methods that have both. The methods disagree on it if two put it in opposite orders, each by more than any stated margin, and it's otherwise too close to tell if one is within that margin. Signs are counted likewise. A percentage is null where the mean size is within the margin. Agreement between methods doesn't show that they're right.", "quantities": [{"quantity": "the barrier from the lowest earlier minimum on the surface to the saddle, in eV", "methods_and_checks": ["Plane-wave PAW DFT on slabs in VASP 6.6.1, with no zero-point terms. A learned potential proposed the structures, r²SCAN+rVV10 converged them, and any other method is a single point on those. This sort of step hasn't been checked against measurements. Where 17 of our saddles' energies from the gas were set against experiments, mostly for small molecules on silicon and metals, r²SCAN+rVV10 was off by 0.38 eV on average (70% of their mean size), and too low in 16. On the same structures the error was 0.30 eV (55%) in rev-vdW-DF2, 0.28 eV (51%) in RPBE. These checks, and any counts of repeated searches, are from calculations in our DFT code, another code. On our DFT code's structures for 81 cases, VASP's barriers and energies differed from that code's by a mean 0.016 eV in r²SCAN+rVV10 (1.4% of their mean size), by 0.009 eV or less in HSE06-D3(BJ) and RPBE (under 1%), and by 0.031 eV in rev-vdW-DF2 (3%). In the 38 quickest of 64 cases that were repeated whole, r²SCAN+rVV10's values differed by a median 0.013 eV (1%). But three of those searches ended with another path or site, and had values up to fourfold, or 1.5 eV, apart. RPBE has no dispersion term, so can put a state that dispersion binds, as it does a large adsorbed molecule, far too high. The methods' agreement is therefore also counted without it. A value “on a cluster” is a hybrid's on the slab, corrected to the named method on a cluster that is cut from it, and so isn't independent of that hybrid's."], "members": [{"member": "Si", "r²SCAN+rVV10": 1.67, "CCSD(T) on a cluster": 1.83, "HSE06-D3(BJ)": 1.57, "rev-vdW-DF2": 1.49, "RPBE": 2.14, "ωB97M-V on a cluster": 1.75}, {"member": "Zr", "r²SCAN+rVV10": 1.14, "HSE06-D3(BJ)": 1.09, "rev-vdW-DF2": 1.06, "RPBE": 1.16, "ωB97M-V on a cluster": 1.18}], "agreement": {"margin": 0.03, "all methods but CCSD(T) on a cluster and RPBE and ωB97M-V on a cluster": {"on_each_member's_sign": {"agree": 2, "disagree": 0}, "on_each_pair's_order": {"agree": 1, "disagree": 0}}, "all methods": {"on_each_member's_sign": {"agree": 2, "disagree": 0}, "on_each_pair's_order": {"agree": 1, "disagree": 0}}, "HSE06-D3(BJ) against r²SCAN+rVV10": {"on_each_member's_sign": {"agree": 2, "disagree": 0}, "on_each_pair's_order": {"agree": 1, "disagree": 0}, "mean_difference": -0.075, "mean_absolute_difference_as_percent_of_the_mean_size": 5.3, "mean_absolute_difference_in_changes_between_members_as_percent_of_their_mean_size": 9.4}, "rev-vdW-DF2 against r²SCAN+rVV10": {"on_each_member's_sign": {"agree": 2, "disagree": 0}, "on_each_pair's_order": {"agree": 1, "disagree": 0}, "mean_difference": -0.13, "mean_absolute_difference_as_percent_of_the_mean_size": 9.3, "mean_absolute_difference_in_changes_between_members_as_percent_of_their_mean_size": 18.9}, "RPBE against r²SCAN+rVV10": {"on_each_member's_sign": {"agree": 2, "disagree": 0}, "on_each_pair's_order": {"agree": 1, "disagree": 0}, "mean_difference": 0.245, "mean_absolute_difference_as_percent_of_the_mean_size": 17.4, "mean_absolute_difference_in_changes_between_members_as_percent_of_their_mean_size": 84.9}, "ωB97M-V on a cluster against r²SCAN+rVV10": {"on_each_member's_sign": {"agree": 2, "disagree": 0}, "on_each_pair's_order": {"agree": 1, "disagree": 0}, "mean_difference": 0.06, "mean_absolute_difference_as_percent_of_the_mean_size": 4.3, "mean_absolute_difference_in_changes_between_members_as_percent_of_their_mean_size": 7.5}}}, {"quantity": "the largest rise on the whole way from the reactants to the products, any desorption included, in eV", "methods_and_checks": ["Plane-wave PAW DFT on slabs in VASP 6.6.1, with no zero-point terms. A learned potential proposed the structures, r²SCAN+rVV10 converged them, and any other method is a single point on those. This sort of step hasn't been checked against measurements. Where 17 of our saddles' energies from the gas were set against experiments, mostly for small molecules on silicon and metals, r²SCAN+rVV10 was off by 0.38 eV on average (70% of their mean size), and too low in 16. On the same structures the error was 0.30 eV (55%) in rev-vdW-DF2, 0.28 eV (51%) in RPBE. These checks, and any counts of repeated searches, are from calculations in our DFT code, another code. On our DFT code's structures for 81 cases, VASP's barriers and energies differed from that code's by a mean 0.016 eV in r²SCAN+rVV10 (1.4% of their mean size), by 0.009 eV or less in HSE06-D3(BJ) and RPBE (under 1%), and by 0.031 eV in rev-vdW-DF2 (3%). In the 38 quickest of 64 cases that were repeated whole, r²SCAN+rVV10's values differed by a median 0.013 eV (1%). But three of those searches ended with another path or site, and had values up to fourfold, or 1.5 eV, apart. RPBE has no dispersion term, so can put a state that dispersion binds, as it does a large adsorbed molecule, far too high. The methods' agreement is therefore also counted without it. A value “on a cluster” is a hybrid's on the slab, corrected to the named method on a cluster that is cut from it, and so isn't independent of that hybrid's."], "members": [{"member": "Si", "r²SCAN+rVV10": 1.67, "CCSD(T) on a cluster": 1.83, "HSE06-D3(BJ)": 1.57, "rev-vdW-DF2": 1.49, "RPBE": 2.39, "ωB97M-V on a cluster": 1.75}, {"member": "Zr", "r²SCAN+rVV10": 1.71, "HSE06-D3(BJ)": 1.81, "rev-vdW-DF2": 1.63, "RPBE": 1.56, "ωB97M-V on a cluster": 1.71}], "agreement": {"margin": 0.03, "all methods but CCSD(T) on a cluster and RPBE and ωB97M-V on a cluster": {"on_each_member's_sign": {"agree": 2, "disagree": 0}, "on_each_pair's_order": {"agree": 1, "disagree": 0}}, "all methods": {"on_each_member's_sign": {"agree": 2, "disagree": 0}, "on_each_pair's_order": {"agree": 0, "disagree": 1}}, "HSE06-D3(BJ) against r²SCAN+rVV10": {"on_each_member's_sign": {"agree": 2, "disagree": 0}, "on_each_pair's_order": {"agree": 1, "disagree": 0}, "mean_difference": 0.0, "mean_absolute_difference_as_percent_of_the_mean_size": 5.9, "mean_absolute_difference_in_changes_between_members_as_percent_of_their_mean_size": 500.0}, "rev-vdW-DF2 against r²SCAN+rVV10": {"on_each_member's_sign": {"agree": 2, "disagree": 0}, "on_each_pair's_order": {"agree": 1, "disagree": 0}, "mean_difference": -0.13, "mean_absolute_difference_as_percent_of_the_mean_size": 7.7, "mean_absolute_difference_in_changes_between_members_as_percent_of_their_mean_size": 250.0}, "RPBE against r²SCAN+rVV10": {"on_each_member's_sign": {"agree": 2, "disagree": 0}, "on_each_pair's_order": {"agree": 0, "disagree": 1}, "mean_difference": 0.285, "mean_absolute_difference_as_percent_of_the_mean_size": 25.7, "mean_absolute_difference_in_changes_between_members_as_percent_of_their_mean_size": 2175.0}, "ωB97M-V on a cluster against r²SCAN+rVV10": {"on_each_member's_sign": {"agree": 2, "disagree": 0}, "on_each_pair's_order": {"agree": 0, "disagree": 1}, "mean_difference": 0.04, "mean_absolute_difference_as_percent_of_the_mean_size": 2.4, "mean_absolute_difference_in_changes_between_members_as_percent_of_their_mean_size": 200.0}}}, {"quantity": "the saddle's energy from the gas, in eV", "methods_and_checks": ["Plane-wave PAW DFT on slabs in VASP 6.6.1, with no zero-point terms. A learned potential proposed the structures, r²SCAN+rVV10 converged them, and any other method is a single point on those. This sort of step hasn't been checked against measurements. Where 17 of our saddles' energies from the gas were set against experiments, mostly for small molecules on silicon and metals, r²SCAN+rVV10 was off by 0.38 eV on average (70% of their mean size), and too low in 16. On the same structures the error was 0.30 eV (55%) in rev-vdW-DF2, 0.28 eV (51%) in RPBE. These checks, and any counts of repeated searches, are from calculations in our DFT code, another code. On our DFT code's structures for 81 cases, VASP's barriers and energies differed from that code's by a mean 0.016 eV in r²SCAN+rVV10 (1.4% of their mean size), by 0.009 eV or less in HSE06-D3(BJ) and RPBE (under 1%), and by 0.031 eV in rev-vdW-DF2 (3%). In the 38 quickest of 64 cases that were repeated whole, r²SCAN+rVV10's values differed by a median 0.013 eV (1%). But three of those searches ended with another path or site, and had values up to fourfold, or 1.5 eV, apart. RPBE has no dispersion term, so can put a state that dispersion binds, as it does a large adsorbed molecule, far too high. The methods' agreement is therefore also counted without it. A value “on a cluster” is a hybrid's on the slab, corrected to the named method on a cluster that is cut from it, and so isn't independent of that hybrid's."], "members": [{"member": "Si", "r²SCAN+rVV10": 1.36, "CCSD(T) on a cluster": 1.42, "HSE06-D3(BJ)": 1.12, "rev-vdW-DF2": 1.15, "RPBE": 2.39, "ωB97M-V on a cluster": 1.33}, {"member": "Zr", "r²SCAN+rVV10": 0.66, "HSE06-D3(BJ)": 0.41, "rev-vdW-DF2": 0.59, "RPBE": 1.56, "ωB97M-V on a cluster": 0.57}], "agreement": {"margin": 0.03, "all methods but CCSD(T) on a cluster and RPBE and ωB97M-V on a cluster": {"on_each_member's_sign": {"agree": 2, "disagree": 0}, "on_each_pair's_order": {"agree": 1, "disagree": 0}}, "all methods": {"on_each_member's_sign": {"agree": 2, "disagree": 0}, "on_each_pair's_order": {"agree": 1, "disagree": 0}}, "HSE06-D3(BJ) against r²SCAN+rVV10": {"on_each_member's_sign": {"agree": 2, "disagree": 0}, "on_each_pair's_order": {"agree": 1, "disagree": 0}, "mean_difference": -0.245, "mean_absolute_difference_as_percent_of_the_mean_size": 24.3, "mean_absolute_difference_in_changes_between_members_as_percent_of_their_mean_size": 1.4}, "rev-vdW-DF2 against r²SCAN+rVV10": {"on_each_member's_sign": {"agree": 2, "disagree": 0}, "on_each_pair's_order": {"agree": 1, "disagree": 0}, "mean_difference": -0.14, "mean_absolute_difference_as_percent_of_the_mean_size": 13.9, "mean_absolute_difference_in_changes_between_members_as_percent_of_their_mean_size": 20.0}, "RPBE against r²SCAN+rVV10": {"on_each_member's_sign": {"agree": 2, "disagree": 0}, "on_each_pair's_order": {"agree": 1, "disagree": 0}, "mean_difference": 0.965, "mean_absolute_difference_as_percent_of_the_mean_size": 95.5, "mean_absolute_difference_in_changes_between_members_as_percent_of_their_mean_size": 18.6}, "ωB97M-V on a cluster against r²SCAN+rVV10": {"on_each_member's_sign": {"agree": 2, "disagree": 0}, "on_each_pair's_order": {"agree": 1, "disagree": 0}, "mean_difference": -0.06, "mean_absolute_difference_as_percent_of_the_mean_size": 5.9, "mean_absolute_difference_in_changes_between_members_as_percent_of_their_mean_size": 8.6}}}, {"quantity": "the adsorption energy, in eV", "methods_and_checks": ["Plane-wave PAW DFT on slabs in VASP 6.6.1, with no zero-point terms. A learned potential proposed the structures, r²SCAN+rVV10 converged them, and any other method is a single point on those. This sort of step hasn't been checked against measurements. Where 17 of our saddles' energies from the gas were set against experiments, mostly for small molecules on silicon and metals, r²SCAN+rVV10 was off by 0.38 eV on average (70% of their mean size), and too low in 16. On the same structures the error was 0.30 eV (55%) in rev-vdW-DF2, 0.28 eV (51%) in RPBE. These checks, and any counts of repeated searches, are from calculations in our DFT code, another code. On our DFT code's structures for 81 cases, VASP's barriers and energies differed from that code's by a mean 0.016 eV in r²SCAN+rVV10 (1.4% of their mean size), by 0.009 eV or less in HSE06-D3(BJ) and RPBE (under 1%), and by 0.031 eV in rev-vdW-DF2 (3%). In the 38 quickest of 64 cases that were repeated whole, r²SCAN+rVV10's values differed by a median 0.013 eV (1%). But three of those searches ended with another path or site, and had values up to fourfold, or 1.5 eV, apart. RPBE has no dispersion term, so can put a state that dispersion binds, as it does a large adsorbed molecule, far too high. The methods' agreement is therefore also counted without it. A value “on a cluster” is a hybrid's on the slab, corrected to the named method on a cluster that is cut from it, and so isn't independent of that hybrid's."], "members": [{"member": "Si", "r²SCAN+rVV10": -0.31, "CCSD(T) on a cluster": -0.41, "HSE06-D3(BJ)": -0.45, "rev-vdW-DF2": -0.34, "RPBE": 0.24, "ωB97M-V on a cluster": -0.42}, {"member": "Zr", "r²SCAN+rVV10": -0.47, "HSE06-D3(BJ)": -0.68, "rev-vdW-DF2": -0.47, "RPBE": 0.41, "ωB97M-V on a cluster": -0.62}], "agreement": {"margin": 0.03, "all methods but CCSD(T) on a cluster and RPBE and ωB97M-V on a cluster": {"on_each_member's_sign": {"agree": 2, "disagree": 0}, "on_each_pair's_order": {"agree": 1, "disagree": 0}}, "all methods": {"on_each_member's_sign": {"agree": 0, "disagree": 2}, "on_each_pair's_order": {"agree": 0, "disagree": 1}}, "HSE06-D3(BJ) against r²SCAN+rVV10": {"on_each_member's_sign": {"agree": 2, "disagree": 0}, "on_each_pair's_order": {"agree": 1, "disagree": 0}, "mean_difference": -0.175, "mean_absolute_difference_as_percent_of_the_mean_size": 44.9, "mean_absolute_difference_in_changes_between_members_as_percent_of_their_mean_size": 43.8}, "rev-vdW-DF2 against r²SCAN+rVV10": {"on_each_member's_sign": {"agree": 2, "disagree": 0}, "on_each_pair's_order": {"agree": 1, "disagree": 0}, "mean_difference": -0.015, "mean_absolute_difference_as_percent_of_the_mean_size": 3.8, "mean_absolute_difference_in_changes_between_members_as_percent_of_their_mean_size": 18.8}, "RPBE against r²SCAN+rVV10": {"on_each_member's_sign": {"agree": 0, "disagree": 2}, "on_each_pair's_order": {"agree": 0, "disagree": 1}, "mean_difference": 0.715, "mean_absolute_difference_as_percent_of_the_mean_size": 183.3, "mean_absolute_difference_in_changes_between_members_as_percent_of_their_mean_size": 206.2}, "ωB97M-V on a cluster against r²SCAN+rVV10": {"on_each_member's_sign": {"agree": 2, "disagree": 0}, "on_each_pair's_order": {"agree": 1, "disagree": 0}, "mean_difference": -0.13, "mean_absolute_difference_as_percent_of_the_mean_size": 33.3, "mean_absolute_difference_in_changes_between_members_as_percent_of_their_mean_size": 25.0}}}, {"quantity": "the reaction energy, in eV", "methods_and_checks": ["Plane-wave PAW DFT on slabs in VASP 6.6.1, with no zero-point terms. A learned potential proposed the structures, r²SCAN+rVV10 converged them, and any other method is a single point on those. This sort of step hasn't been checked against measurements. Where 17 of our saddles' energies from the gas were set against experiments, mostly for small molecules on silicon and metals, r²SCAN+rVV10 was off by 0.38 eV on average (70% of their mean size), and too low in 16. On the same structures the error was 0.30 eV (55%) in rev-vdW-DF2, 0.28 eV (51%) in RPBE. These checks, and any counts of repeated searches, are from calculations in our DFT code, another code. On our DFT code's structures for 81 cases, VASP's barriers and energies differed from that code's by a mean 0.016 eV in r²SCAN+rVV10 (1.4% of their mean size), by 0.009 eV or less in HSE06-D3(BJ) and RPBE (under 1%), and by 0.031 eV in rev-vdW-DF2 (3%). In the 38 quickest of 64 cases that were repeated whole, r²SCAN+rVV10's values differed by a median 0.013 eV (1%). But three of those searches ended with another path or site, and had values up to fourfold, or 1.5 eV, apart. RPBE has no dispersion term, so can put a state that dispersion binds, as it does a large adsorbed molecule, far too high. The methods' agreement is therefore also counted without it. A value “on a cluster” is a hybrid's on the slab, corrected to the named method on a cluster that is cut from it, and so isn't independent of that hybrid's."], "members": [{"member": "Si", "r²SCAN+rVV10": -0.06, "CCSD(T) on a cluster": -0.1, "HSE06-D3(BJ)": -0.13, "rev-vdW-DF2": -0.12, "RPBE": -0.04, "ωB97M-V on a cluster": -0.11}, {"member": "Zr", "r²SCAN+rVV10": 1.24, "HSE06-D3(BJ)": 1.13, "rev-vdW-DF2": 1.16, "RPBE": 1.23, "ωB97M-V on a cluster": 1.09}], "agreement": {"margin": 0.03, "all methods but CCSD(T) on a cluster and RPBE and ωB97M-V on a cluster": {"on_each_member's_sign": {"agree": 2, "disagree": 0}, "on_each_pair's_order": {"agree": 1, "disagree": 0}}, "all methods": {"on_each_member's_sign": {"agree": 2, "disagree": 0}, "on_each_pair's_order": {"agree": 1, "disagree": 0}}, "HSE06-D3(BJ) against r²SCAN+rVV10": {"on_each_member's_sign": {"agree": 2, "disagree": 0}, "on_each_pair's_order": {"agree": 1, "disagree": 0}, "mean_difference": -0.09, "mean_absolute_difference_as_percent_of_the_mean_size": 13.8, "mean_absolute_difference_in_changes_between_members_as_percent_of_their_mean_size": 3.1}, "rev-vdW-DF2 against r²SCAN+rVV10": {"on_each_member's_sign": {"agree": 2, "disagree": 0}, "on_each_pair's_order": {"agree": 1, "disagree": 0}, "mean_difference": -0.07, "mean_absolute_difference_as_percent_of_the_mean_size": 10.8, "mean_absolute_difference_in_changes_between_members_as_percent_of_their_mean_size": 1.5}, "RPBE against r²SCAN+rVV10": {"on_each_member's_sign": {"agree": 2, "disagree": 0}, "on_each_pair's_order": {"agree": 1, "disagree": 0}, "mean_difference": 0.005, "mean_absolute_difference_as_percent_of_the_mean_size": 2.3, "mean_absolute_difference_in_changes_between_members_as_percent_of_their_mean_size": 2.3}, "ωB97M-V on a cluster against r²SCAN+rVV10": {"on_each_member's_sign": {"agree": 2, "disagree": 0}, "on_each_pair's_order": {"agree": 1, "disagree": 0}, "mean_difference": -0.1, "mean_absolute_difference_as_percent_of_the_mean_size": 15.4, "mean_absolute_difference_in_changes_between_members_as_percent_of_their_mean_size": 7.7}}}]}